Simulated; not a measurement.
{"formula": "LaNi3ZnAl", "space_group": "P2/m", "property": "optical response and colour of a metal", "method": {"name": "r²SCAN", "program": "dft", "known_error": "In our tests on 21 metals, its reflectance near 633 nm missed the measured one by 4 percentage points in the median, but by 19 to 28 in copper, TiN and AuAl₂, and in an earlier test by 38 in VN."}, "notes": ["The spectrum is that of independent particles, without local fields or spin–orbit coupling. The free electrons' damping isn't calculated, but taken as 0.1 eV. The transitions between bands are smeared by 0.1 eV, and their lifetimes, which would smooth peaks and dips, are left out.", "A reflectance is a flat surface's at normal incidence, and the colour is that of its mirror reflection in daylight. They and ε are means over polarisations. The film is free-standing and has that mean ε, and the sunlight is AM1.5G. The sphere is far smaller than the wavelength, and a value for a range is a mean over photon energy.", "r²SCAN misplaces the f levels of La, so the transitions from or to them are unreliable.", "The lowest plasmon is taken as the first energy at which ε₁ rises through zero with an ε₂ under 2, or under 5 if that zero is sharp. The strongest peak of energy loss can lie far higher. Over 8 eV ε₁ often grazes zero, so the plasmon can be many eV wide, and another zero could have counted. Its energy hasn't been tested against measurement."], "values": {"unscreened_plasma_energy_of_free_electrons_eV": 4.39, "least_unscreened_plasma_energy_over_polarisations_eV": 4.13, "polarisation_of_plasmon_and_onset": "in the direction in which the crystal conducts best", "lowest_plasmon_eV": 13.1, "interband_onset_eV": null, "reflectance_percent": {"450 nm": 52, "550 nm": 59, "633 nm": 60, "650 nm": 60}, "permittivity_at_633_nm": {"ε1": -6.3, "ε2": 17}, "interband_ε2": {"0.5 eV": 89, "0.75 eV": 42, "1 eV": 35, "1.25 eV": 28, "1.5 eV": 20, "2 eV": 17, "3 eV": 9.0, "5 eV": 7.9}, "plasmonic_quality_−ε1/ε2_at_633_nm": 0.36, "colour_CIELAB": {"L*": 81, "a*": -1, "b*": 6, "C*": 6}, "sunlight_absorbed_by_an_opaque_piece_percent": 36, "daylight_through_a_10_nm_film_percent": 28, "width_of_hyperbolic_range_eV": 0.0, "absorption_of_a_small_sphere_in_water_um2_per_um3": {"400 to 700 nm": 21, "700 to 1350 nm": 5.3}, "mean_interband_ε2_from_800_to_2500_nm": 38}, "structure": {"cell": {"a": 5.046, "b": 4.048, "c": 5.209, "beta": 118.93}, "sites": [["La", "1a", 0, 0, 0], ["Ni", "1h", 0.5, 0.5, 0.5], ["Ni", "2m", 0.3271, 0, 0.6555], ["Zn", "1e", 0.5, 0.5, 0], ["Al", "1f", 0, 0.5, 0.5]], "relaxed_in": "r²SCAN", "starting_structure": "a calculated one, made by putting other elements into a structure from the Materials Project or the Crystallography Open Database and relaxing it with the learned potential PET-OMat"}, "ground_state": {"method": "r²SCAN", "program": "dft", "energy_above_hull_meV_per_atom": 56, "magnetic_order": "none"}, "notes_on_the_results": {"notes": ["The free electrons' plasma energy is 4.39 eV (4.6 along b, 4.4 nearly perpendicular to the bc plane and 4.1 at 8° from c). The plasmon is given for light polarised in the direction in which the crystal conducts best. That polarisation's ε₁ first rises through zero at 6.40 eV, but with an ε₂ of 3.3 that is too damped to count as a plasmon. With such a loss a zero counts only if its width is under a fifth of its energy, and this one's width is 2.09 eV. The lowest zero that is sharp, or has little loss, is the plasmon at 13.10 eV.", "For light polarised in the direction in which the crystal conducts best, the ε₂ of the transitions between bands is already over 1 at 0.3 eV, the lowest energy that is looked at, so no onset is given. A clear window, in which it stays under 1 just above the plasmon, is looked for only where the plasmon lies under 5 eV.", "At 633 nm, by axis, ε is −11 + 17i at 30° from a, −6.0 + 17i along b and −2.2 + 19i at 59° from c. Depending on the polarisation, the reflectance runs from 55 to 66%, a contrast of 11 points.", "The absorption of a small sphere of it in water has no strong, clear peak between 0.5 and 5 eV, but rises to 66 μm² per μm³ by 5 eV. The sphere's plasmon needs ε₁ near −3.5 and a small ε₂.", "From 6.41 eV to 7.61 eV, ε₁ is negative for one polarisation and positive for another, and that is the widest of several such stretches. But to count as hyperbolic it has to be larger in size than ε₂ in both, and no such range is 0.05 eV wide. Within that stretch it comes nearest at 7.04 eV, where ε is −1.4 + 4.9i nearly perpendicular to the ab plane and 0.60 + 4.1i along b."]}, "run_times": {"this_property": ["r²SCAN single point with independent-particle optics (6 atoms, 672 k-points, 336-point k-mesh for the optics, 98 bands, k·p interpolation between the k-points): 1.7 min on 4 vCPUs (AMD EPYC)."]}}